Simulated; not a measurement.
{"formula": "LaMg9Ag3", "space_group": "C2/m", "property": "electric field gradients and quadrupole couplings", "method": {"name": "r²SCAN", "program": "dft", "known_error": "In our tests on 74 crystals, 83 quadrupole couplings of various elements lay typically 10% from the measured ones, and within 25% four times in five, though small ones can be far off."}, "notes": ["The gradients are for atoms at rest. Vzz is the tensor's principal value of largest size. A coupling is the size of eQVzz/h, for the isotope's tabulated quadrupole moment Q (Stone, IAEA, INDC(NDS)-0833, 2021). A site's number counts its element's sites in the structure's order."], "caution": "Some of these results are doubtful; see the notes after them.", "values": {"sites": {"La": {"Vzz_1e21_V_per_m2": 4.74, "asymmetry": 0.01, "Vzz_axis": "at 88° to its shortest bond (to Mg)", "isotope": "139La", "quadrupole_coupling_size_MHz": 23.6, "highest_NQR_line_MHz": 5.06}, "Mg1": {"Vzz_1e21_V_per_m2": 0.61, "asymmetry": 0.66, "isotope": "25Mg", "quadrupole_coupling_size_MHz": 2.91, "highest_NQR_line_MHz": 0.815}, "Mg2": {"Vzz_1e21_V_per_m2": -0.79, "asymmetry": 0.89, "isotope": "25Mg", "quadrupole_coupling_size_MHz": 3.82, "highest_NQR_line_MHz": 1.03}, "Mg3": {"Vzz_1e21_V_per_m2": 0.32, "asymmetry": 0.82, "isotope": "25Mg", "quadrupole_coupling_size_MHz": 1.56, "highest_NQR_line_MHz": 0.424}, "Ag1": {"Vzz_1e21_V_per_m2": -4.28, "asymmetry": 0.57}, "Ag2": {"Vzz_1e21_V_per_m2": -4.61, "asymmetry": 0.97}}}, "structure": {"cell": {"a": 5.605, "b": 14.373, "c": 7.463, "beta": 109.37}, "sites": [["La", "2a", 0, 0, 0], ["Mg", "2c", 0, 0, 0.5], ["Mg", "8j", 0.0955, 0.3896, 0.214], ["Mg", "8j", 0.1621, 0.1781, 0.3411], ["Ag", "2d", 0, 0.5, 0.5], ["Ag", "4e", 0.25, 0.25, 0]], "relaxed_in": "r²SCAN", "starting_structure": "a calculated one from the Alexandria database"}, "ground_state": {"method": "r²SCAN", "program": "dft", "energy_above_hull_meV_per_atom": 0, "magnetic_order": "none"}, "notes_on_the_results": {"notes": ["At Mg1, Mg2, Mg3, Ag1 and Ag2, a coarser mesh of k-points may change the gradient by up to a quarter, or by 0.04 × 10²¹ V/m² where it is small.", "Where the asymmetry is near 1, Vzz's sign and axis say little."]}, "run_times": {"this_property": ["r²SCAN single point with electric field gradients, 2 runs (13 atoms): 19 s (375 k-points) and 29 s (756 k-points) on 16 vCPUs (AMD EPYC)."]}}